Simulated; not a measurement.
{"what": "The least recoil energy that knocks Cl off a surface, as in sputtering and in the ion step of plasma atomic layer etching", "surface": "hydroxylated monoclinic HfO₂(-111), with 2.3 terminal OH and 2.3 bridging OH per nm², then modified (OH replaced by Cl: 4 in the cell, or 3.1 per nm²)", "kick": "It's given to the Cl atom, along the outward normal.", "series": "Other records change the material, its ending, the modifier, its coverage, the kicked atoms or the angle.", "method": "Born–Oppenheimer molecular dynamics in plane-wave PAW DFT, with r²SCAN in VASP, a cutoff of 400 eV and no dipole correction. It has Γ alone, Gaussian smearing of 0.08 eV, whose free energy it follows, and the PAW files Cl, H, Hf_pv and O.", "search": "The kicked atoms are given one common velocity, and the rest start still, at 0 K. Velocity Verlet moves them on VASP's forces, with no thermostat and a time step that keeps each move under about 0.1 Å. As bonds stretch, the electrons are solved again from spin-polarised starts, and a lower state is taken. A trial near the threshold then goes back to about where that state became the lower. The energy that it still gains is added to the outward motion of the kicked atoms and their ligands. A trial ends once the leading atom has turned back, or has come clear, with whatever it carries, by 2.5 Å more than the covalent radii's sum and at least 4 Å, or by 0.8 Å less once it's over the whole slab and pulled by under 0.2 eV/Å. One that does neither in 1.6 ps or 700 steps, or that nears the slab's next image, counts as not leaving. One that is clear counts as leaving if it has energy to spare. That is its kinetic energy along the normal, less the binding that remains and the numerical drift of the total energy, of which a hot molecule, or one with atoms that weren't kicked, is charged only its rise's share. The binding comes from the slab and the fragment calculated apart, each neutral and as it stands. Kicks are tried until one that takes it off and one that doesn't lie within 6%. That assumes that a stronger kick never does less, which can fail where the atom runs into others or can take them with it. Where that seemed likely, a weaker kick was tried too.", "limits": "This is one site and one direction, and counts only the first flight. What leaves is taken to be neutral, and the electrons stay in their lowest state that was found. Their total spin is free to change, which a real flight may be too quick for, and would then cost more. There are no vibrations, which would spread the threshold, and no spin–orbit coupling, which would lower it for a heavy open-shell atom. It isn't the ion energy at which sputtering begins, since an ion passes on only part of its energy, and that has to be turned outwards.", "check_against_measurements": "Three thresholds in r²SCAN were checked against electron-beam damage. A threshold's largest part is the energy to free an atom, which was checked by 24 elements' cohesive energies, without zero-point or spin–orbit terms. In r²SCAN those are a mean of 0.36 eV (6%) off, and the differences between elements 0.51 eV (25%), of which 94% have the right sign. The three thresholds meet the marks that were set beforehand, and those differences miss theirs, of 20%. Neither check has a surface of this sort, so it's unchecked.", "slab": "Hf₃₆Cl₄H₈O₇₄, over 131 Å². The slab was cut from the bulk crystal, with 3 trilayers, of which the lowest is held. Water was split on it, at places that were sought with the learned potential PET-MAD and ranked in r²SCAN+rVV10. Its back has the same ending, which is held too. Of the surface before its modification: A terminal OH can lean over to bridge two Hf at almost no change of energy, so an adsorbate can move it. On the like face of ZrO₂ every OH is bridging. The modified layer is the lowest, in r²SCAN+rVV10 in our DFT code, of those that learned potentials proposed after 5,611 trial structures. A plasma leaves a layer that is less ordered, and often thicker. Its lattice is r²SCAN+rVV10's, from our DFT code. Its free atoms were relaxed in r²SCAN in VASP, to a largest force of 0.02 eV/Å.", "threshold_in_r²SCAN": {"eV": 6.55, "between_eV": [6.53, 6.889], "found": "where the spare energy vanishes, by interpolation", "the_Cl_leaves_just_above_it_as": "Cl", "ratio_to_the_frozen_removal_energy": 1.15}, "doubts": ["Some of these results are doubtful; see the notes after them."], "the_kicked_atoms": {"about": "In r²SCAN, before the kick. Bonds are judged by distance, up to 1.25 times the covalent radii's sum, but none is counted between a compound's cations, and only one for an H on a non-metal. Bader's charges scatter by about 0.1 e between like atoms.", "kicked_mass_Da": 35.5, "depth_of_the_Cl_under_the_highest_atom_Å": 0.28, "bonds_to_the_rest_Å": {"Cl–Hf": [2.54, 2.64]}, "Bader_charges_e": {"the_kicked_Cl": -0.68, "mean_of_the_atoms_that_hold_it": {"Hf": 2.6}}, "the_slab's_gap_on_these_k_points_eV": 4.53}, "frozen_removal_energy": {"about": "The energy to take the kicked atoms far away with every atom frozen, theirs and the slab's, as single points on the r²SCAN structure. The slab and the free atoms are each neutral, and each the lowest that a few starting spins led to. The other methods start from r²SCAN's electronic states, and only rVV10 has long-range dispersion. Nothing relaxes, so it's more than a desorption energy.", "eV": {"r²SCAN": 5.69, "r²SCAN+rVV10": 5.84, "PBEsol": 5.82, "RPBE": 5.12, "HSE06": 5.57}, "the_methods": "agree that it costs energy", "spread_eV": 0.72, "spread_%_of_r²SCAN's": 12.8, "moments_in_r²SCAN_μB": {"free Cl": 1, "the slab that is left": 1.0}}, "trials_in_r²SCAN": [{"kick_eV": 6.53, "outcome": "Cl comes clear, but would fall back", "after_fs": 88, "steps_calculated": 59, "highest_rise_Å": 3.6, "kinetic_energy_along_the_normal_eV": 1.51, "binding_that_remains_eV": 1.49, "spare_eV": -0.03, "drift_of_the_total_energy_%_of_the_kick": 0.8}, {"kick_eV": 6.889, "outcome": "Cl leaves", "after_fs": 82, "steps_calculated": 55, "highest_rise_Å": 3.58, "kinetic_energy_along_the_normal_eV": 1.91, "binding_that_remains_eV": 1.49, "spare_eV": 0.37, "gained_by_changes_of_spin_state_eV": 0.01, "drift_of_the_total_energy_%_of_the_kick": 0.7}, {"kick_eV": 8.26, "outcome": "Cl leaves", "after_fs": 68, "steps_calculated": 46, "highest_rise_Å": 3.54, "kinetic_energy_along_the_normal_eV": 3.33, "binding_that_remains_eV": 1.42, "spare_eV": 1.85, "gained_by_changes_of_spin_state_eV": 0.02, "drift_of_the_total_energy_%_of_the_kick": 0.7}], "the_slowest_flight_that_left": {"about": "In r²SCAN, after the kick of 6.889 eV. The rise, the kinetic energy and the pull are along the normal, for the centre of mass of the kicked atoms with any ligands that hung on them, less any that have broken away. Their moment is that within the PAW spheres, which hold only part of it.", "columns": ["fs", "rise_Å", "kinetic_energy_eV", "the_cell's_potential_energy_eV", "pull_back_eV_per_Å", "moment_μB"], "rows": [[8.75, 0.53, 6.18, 0.71, 2.16, 0.0], [17.75, 1.02, 5.04, 1.8, 2.25, 0.0], [28.25, 1.54, 3.98, 2.8, 1.79, 0.0], [38.75, 2.0, 3.25, 3.49, 1.37, 0.0], [52.25, 2.54, 2.62, 4.07, 0.99, 0.0], [65.75, 3.03, 2.21, 4.45, 0.71, 0.0], [80.75, 3.53, 1.93, 4.73, 0.46, 0.18]], "hardest_pull_eV_per_Å": 2.33, "at_a_rise_of_Å": 0.78, "as_Cl_comes_clear": {"angle_from_the_normal_deg": 13, "kinetic_energy_of_its_sideways_motion_eV": 0.1, "kinetic_energy_of_the_slab_eV": 0.18, "largest_move_of_an_atom_of_the_slab_Å": 0.29}}, "least_energy_of_a_particle_that_could_give_the_kick": {"about": "By the kinematics of one elastic head-on collision, from the r²SCAN threshold. They hold only for one direct hit from behind the atom, as by an electron that has crossed a thin foil, and aren't thresholds for a plasma's ions.", "an_ion_eV": {"He": 18.0, "Ne": 7.09, "Ar": 6.58, "Kr": 7.84, "Xe": 9.79}, "an_electron_keV": 96.7}, "tests_of_the_method": {"The frozen removal energy in r²SCAN on a shifted 2×2 mesh": {"eV": 5.7, "difference_eV": 0.01, "difference_%": 0.2}}, "structure": {"about": "In Å, with atoms counted from 0.", "cell": [[11.87, 0.0, 0.0], [-4.945, 11.033, 0.0], [0.0, 0.0, 25.0]], "symbols": ["H", "H", "H", "O", "O", "O", "H", "H", "H", "O", "O", "O", "O", "O", "O", "O", "O", "O", "Hf", "Hf", "Hf", "O", "O", "O", "Hf", "Hf", "Hf", "Hf", "Hf", "Hf", "O", "O", "O", "Hf", "Hf", "Hf", "O", "O", "O", "O", "O", "O", "O", "O", "O", "O", "O", "O", "O", "O", "O", "O", "O", "O", "Hf", "Hf", "Hf", "Hf", "Hf", "Hf", "O", "O", "O", "Hf", "Hf", "Hf", "O", "O", "O", "Hf", "Hf", "Hf", "O", "O", "O", "O", "O", "O", "O", "O", "O", "O", "O", "O", "O", "O", "O", "O", "O", "O", "Hf", "Hf", "Hf", "O", "O", "O", "Hf", "Hf", "Hf", "Hf", "Hf", "Hf", "O", "O", "O", "Hf", "Hf", "Hf", "O", "O", "O", "O", "O", "O", "O", "O", "H", "Cl", "Cl", "Cl", "H", "Cl"], "positions": [[0.148, 4.439, 2.0], [6.411, 8.122, 2.001], [5.751, 0.775, 2.004], [0.933, 4.409, 2.553], [7.196, 8.091, 2.554], [6.536, 0.742, 2.556], [1.708, 5.995, 2.787], [-3.897, 9.674, 2.787], [7.313, 2.317, 2.789], [2.221, 6.74, 3.193], [-3.384, 10.418, 3.194], [7.827, 3.063, 3.194], [-0.62, 7.793, 3.717], [10.59, 0.437, 3.717], [4.985, 4.115, 3.717], [4.84, 7.878, 3.891], [4.18, 0.523, 3.891], [-1.425, 4.201, 3.891], [9.5, 2.307, 4.263], [-1.71, 9.662, 4.263], [3.895, 5.984, 4.263], [2.403, 9.348, 4.307], [8.008, 5.67, 4.308], [1.743, 1.992, 4.309], [-1.849, 6.241, 4.467], [4.416, 9.918, 4.467], [3.756, 2.563, 4.468], [0.655, 3.841, 4.484], [6.92, 7.519, 4.484], [6.26, 0.164, 4.485], [-2.957, 8.05, 4.527], [8.253, 0.694, 4.528], [2.648, 4.372, 4.528], [1.168, 7.764, 4.787], [0.508, 0.409, 4.787], [6.774, 4.087, 4.787], [0.213, 5.793, 5.187], [6.478, 9.47, 5.187], [5.817, 2.116, 5.188], [-0.556, 2.245, 5.378], [5.71, 5.923, 5.378], [0.104, 9.6, 5.378], [2.897, 6.879, 5.728], [-2.708, 10.556, 5.728], [8.502, 3.201, 5.728], [-1.89, 6.475, 6.423], [4.372, 10.142, 6.42], [3.719, 2.802, 6.426], [6.622, 0.173, 6.79], [7.282, 7.516, 6.801], [1.021, 3.845, 6.796], [0.859, 7.661, 6.94], [6.469, 3.989, 6.944], [0.202, 0.307, 6.943], [-0.109, 5.658, 7.273], [5.496, 1.986, 7.276], [6.16, 9.336, 7.27], [5.985, 5.981, 7.589], [-0.275, 2.305, 7.575], [0.383, 9.661, 7.563], [4.214, 0.414, 7.5], [4.881, 7.761, 7.527], [-1.39, 4.087, 7.496], [-2.688, 10.877, 7.741], [2.914, 7.199, 7.736], [8.526, 3.512, 7.732], [9.64, 1.68, 7.733], [-1.567, 9.037, 7.743], [4.035, 5.362, 7.745], [-2.842, 7.473, 7.975], [8.36, 0.115, 7.971], [2.76, 3.791, 7.982], [8.021, 5.485, 8.334], [2.407, 9.17, 8.317], [1.759, 1.813, 8.327], [1.642, 5.648, 8.52], [7.246, 1.975, 8.525], [-3.961, 9.322, 8.515], [-1.115, 6.544, 8.827], [5.148, 10.226, 8.811], [4.51, 2.885, 8.839], [6.052, 6.415, 9.644], [0.441, 10.142, 9.581], [-0.211, 2.785, 9.588], [-2.309, 10.931, 9.866], [8.899, 3.58, 9.86], [3.281, 7.27, 9.86], [-3.19, 7.377, 10.061], [3.063, 11.051, 10.05], [2.409, 3.697, 10.061], [2.152, 9.091, 10.458], [7.803, 5.381, 10.442], [1.506, 1.728, 10.466], [0.145, 5.124, 11.14], [6.394, 8.794, 11.084], [5.759, 1.443, 11.13], [-3.56, 9.369, 10.694], [7.667, 2.006, 10.7], [2.038, 5.688, 10.687], [-1.07, 6.918, 10.757], [5.2, 10.584, 10.735], [4.542, 3.243, 10.772], [0.881, 7.499, 10.543], [6.517, 3.822, 10.641], [0.235, 0.135, 10.541], [-1.275, 3.502, 11.135], [-0.61, 10.868, 11.114], [4.939, 7.217, 11.123], [-1.513, 8.872, 11.246], [4.079, 5.201, 11.217], [9.725, 1.495, 11.164], [-2.28, 5.392, 11.444], [3.963, 9.087, 11.453], [3.323, 1.722, 11.454], [1.035, 9.902, 12.1], [0.381, 2.539, 12.103], [0.37, 1.98, 12.892], [2.564, 6.864, 12.933], [6.7, 6.249, 12.672], [-3.077, 10.52, 12.953], [1.014, 9.327, 12.877], [8.366, 3.08, 12.952]], "held_atoms": [0, 1, 2, 3, 4, 5, 6, 7, 8, 9, 10, 11, 12, 13, 14, 15, 16, 17, 18, 19, 20, 21, 22, 23, 24, 25, 26, 27, 28, 29, 30, 31, 32, 33, 34, 35, 36, 37, 38, 39, 40, 41, 42, 43, 44], "kicked_atoms": [118], "direction_of_the_kick": [0, 0, 1], "moves_of_over_0.2_Å_by_the_end_of_the_trial_at_6.889_eV": {"O 94": [0.03, -0.09, 0.19], "H 116": [0.11, 0.2, 0.1], "Cl 118": [-0.34, 0.21, 3.58], "H 120": [0.15, 0.23, 0.1]}}, "notes_on_the_results": {"doubts": ["At 6.53 eV, Cl came clear with no moment, though it has an odd number of electrons when neutral. So it's probably an ion there, and the binding that remains, 1.49 eV (23% of the kick), includes the cost of making it neutral. As an ion, it may leave after a weaker kick.", "At 6.889 eV much binding remained where the trajectory stopped, 1.49 eV (22% of the kick). That usually means that the fragment still shares charge with the slab, which r²SCAN exaggerates. Any further loss to the slab is neglected."]}, "run_times": ["r²SCAN relaxation in VASP (122 atoms): 628 s on 32 vCPUs (AMD EPYC).", "single point in VASP (r²SCAN), 7 runs (121 to 122 atoms): 172 to 978 s each on 32 vCPUs (AMD EPYC, Intel Xeon).", "single points of a free atom or molecule in VASP, in several spin states (r²SCAN) (1 atoms): 31 s on 16 vCPUs (AMD EPYC).", "a leg of a r²SCAN trajectory in VASP, 4 runs (122 atoms): 409 to 4,543 s each on 32 vCPUs (AMD EPYC).", "single points in VASP (r²SCAN, r²SCAN+rVV10, PBEsol, RPBE), 2 runs (121 to 122 atoms): 328 to 431 s each on 32 vCPUs (AMD EPYC).", "single points of a free atom or molecule in VASP, in several spin states (r²SCAN, r²SCAN+rVV10, PBEsol, RPBE) (1 atoms): 41 s on 16 vCPUs (AMD EPYC).", "r²SCAN single point in VASP, with Bader's charges by critic2 (122 atoms): 153 s on 32 vCPUs (AMD EPYC).", "single points in VASP (r²SCAN, HSE06), 2 runs (121 to 122 atoms): 910 to 2,293 s each on 32 vCPUs (AMD EPYC).", "single points of a free atom or molecule in VASP, in several spin states (r²SCAN, HSE06) (1 atoms): 42 s on 16 vCPUs (Intel Xeon)."]}